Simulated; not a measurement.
{"series": "Rh(C2H4)2(acac)* + O* → Rh(C2H4)2* + CH3C(O)2CHC(CH3)O* (acac is acetylacetonate, C5H7O2), on the clean faces of conductors", "what_changes": "the face", "about": "These values are gathered from the members' own records, and the series may have further members that aren't given here. A pair of members is compared in the methods that have both. The methods disagree on it if two put it in opposite orders, each by more than any stated margin, and it's otherwise too close to tell if one is within that margin. Signs are counted likewise. A percentage is null where the mean size is within the margin. Agreement between methods doesn't show that they're right.", "quantities": [{"quantity": "the reaction's energy, in eV", "methods_and_checks": ["Plane-wave PAW DFT. rev-vdW-DF2 made the structures and vibrations, from starts that learned potentials proposed, and r²SCAN+rVV10, optB88-vdW and RPBE are single points on those structures. optB88-vdW is close kin to rev-vdW-DF2, so their agreement shows little, and RPBE has no dispersion, so it binds large fragments too weakly. A star marks what is adsorbed. Each fragment is alone in its cell on a clean face, where a film that grows is crowded and rough. Energies are electronic, with no zero-point energy unless they say so. Against 9 binding energies of H, O and small molecules on Ru, Rh and Ir, derived from measurements, the mean absolute error was 0.33 eV (29% of the mean size) in rev-vdW-DF2, 0.49 (43%) in r²SCAN+rVV10, 0.33 (29%) in optB88-vdW and 0.29 (25%) in RPBE. In rev-vdW-DF2, all of them were too strong. RPBE's error is mostly that of NH₃ and two alkanes, which it binds too weakly or not at all. In rev-vdW-DF2, 7 differences between them of over 0.2 eV (0.61 on average) were 25% off, and 100% had the right sign. So rev-vdW-DF2 missed our pass mark (0.2 eV and 25%, with differences under 50% off and 85% right in sign). Trends between faces are barely tested. No measured case had a halogen, a precursor or a large ligand, or was on Mo or a compound. In all 26 whole reactions that were checked against tabulated enthalpies (of metal halides, carbonyls and RuO₄), all four methods put the way from the gaseous precursor to the film too far uphill, by a mean 1.6 to 1.9 eV a molecule (47% to 57% of the mean size). Their spread doesn't show this error, and how it's shared among the steps is unknown."], "members": [{"member": "Rh(100)", "rev-vdW-DF2": -0.16, "r²SCAN+rVV10": -0.17, "optB88-vdW": -0.14, "RPBE": -0.3}, {"member": "Rh(111)", "note": "Rh(C2H4)2(acac)* is taken as it lands from the gas, with no full bond from its Rh to the slab. A form with one may be much lower, and may be the one in which it lands on another face.", "rev-vdW-DF2": 0.9, "r²SCAN+rVV10": 1.0, "optB88-vdW": 0.94, "RPBE": 0.52}, {"member": "Rh(211)", "note": "Rh(C2H4)2* has a pose 0.15 eV lower in rev-vdW-DF2 that counts as broken, though its Rh–C distance is only 2.75 Å, so its energy depends on where a bond is taken to end.", "rev-vdW-DF2": -0.59, "r²SCAN+rVV10": -0.82, "optB88-vdW": -0.44, "RPBE": -0.01}], "agreement": {"margin": 0.05, "all methods but RPBE": {"on_each_member's_sign": {"agree": 3, "disagree": 0}, "on_each_pair's_order": {"agree": 3, "disagree": 0}}, "all methods": {"on_each_member's_sign": {"agree": 2, "disagree": 0, "too_close_to_tell": 1}, "on_each_pair's_order": {"agree": 2, "disagree": 1}}, "r²SCAN+rVV10 against rev-vdW-DF2": {"on_each_member's_sign": {"agree": 3, "disagree": 0}, "on_each_pair's_order": {"agree": 3, "disagree": 0}, "mean_difference": -0.0467, "mean_absolute_difference_as_percent_of_the_mean_size": 20.6, "mean_absolute_difference_in_changes_between_members_as_percent_of_their_mean_size": 22.1}, "optB88-vdW against rev-vdW-DF2": {"on_each_member's_sign": {"agree": 3, "disagree": 0}, "on_each_pair's_order": {"agree": 3, "disagree": 0}, "mean_difference": 0.07, "mean_absolute_difference_as_percent_of_the_mean_size": 12.7, "mean_absolute_difference_in_changes_between_members_as_percent_of_their_mean_size": 8.7}, "RPBE against rev-vdW-DF2": {"on_each_member's_sign": {"agree": 2, "disagree": 0, "too_close_to_tell": 1}, "on_each_pair's_order": {"agree": 2, "disagree": 1}, "mean_difference": 0.02, "mean_absolute_difference_as_percent_of_the_mean_size": 66.7, "mean_absolute_difference_in_changes_between_members_as_percent_of_their_mean_size": 64.4}}}, {"quantity": "the barrier, as the rise from the reactants to the highest of them, the top and the products, in eV", "methods_and_checks": ["Plane-wave PAW DFT. rev-vdW-DF2 made the structures and vibrations, from starts that learned potentials proposed, and r²SCAN+rVV10, optB88-vdW and RPBE are single points on those structures. optB88-vdW is close kin to rev-vdW-DF2, so their agreement shows little, and RPBE has no dispersion, so it binds large fragments too weakly. A star marks what is adsorbed. Each fragment is alone in its cell on a clean face, where a film that grows is crowded and rough. Energies are electronic, with no zero-point energy unless they say so. Against 15 barriers of small molecules on Ru, Rh, Ir and NiAl, derived from measurements (three are those of functionals that match molecular beams, one of them RPBE), the mean absolute error was 0.41 eV (46% of the mean size) in rev-vdW-DF2, 0.50 (55%) in r²SCAN+rVV10, 0.35 (39%) in optB88-vdW and 0.16 (18%) in RPBE. On average rev-vdW-DF2 put the 7 from the gas 0.56 eV (77%) too low, the 5 splittings on the surface 0.29 eV (31%) too low and the 3 recombinations 0.28 eV (22%) too high. In rev-vdW-DF2, 29 differences between them of over 0.2 eV (0.87 on average) were 58% off, and 86% had the right sign. So rev-vdW-DF2 missed our pass mark (0.2 eV and 25%, with differences under 50% off and 85% right in sign). RPBE met it. Trends between faces are barely tested. No measured case had a halogen, a precursor or a large ligand, or was on Mo or a silicide. In all 26 whole reactions that were checked against tabulated enthalpies (of metal halides, carbonyls and RuO₄), all four methods put the way from the gaseous precursor to the film too far uphill, by a mean 1.6 to 1.9 eV a molecule (47% to 57% of the mean size). Their spread doesn't show this error, and how it's shared among the steps is unknown."], "members": [{"member": "Rh(100)", "note": "On the lowest proposed path DFT couldn't converge this step's saddle, so the barrier is only an estimate, which may be too high or too low.", "r²SCAN+rVV10": 2.01, "optB88-vdW": 1.76, "RPBE": 1.48}, {"member": "Rh(111)", "note": "On the lowest proposed path DFT couldn't converge this step's saddle, so the barrier is only an estimate, which may be too high or too low. Rh(C2H4)2(acac)* is taken as it lands from the gas, with no full bond from its Rh to the slab. A form with one may be much lower, and may be the one in which it lands on another face.", "rev-vdW-DF2": 1.57, "r²SCAN+rVV10": 1.74, "optB88-vdW": 1.54, "RPBE": 1.28}, {"member": "Rh(211)", "note": "On the lowest proposed path DFT couldn't converge this step's saddle, so the barrier is only an estimate, which may be too high or too low. Rh(C2H4)2* has a pose 0.15 eV lower in rev-vdW-DF2 that counts as broken, though its Rh–C distance is only 2.75 Å, so its energy depends on where a bond is taken to end.", "r²SCAN+rVV10": 0.45, "optB88-vdW": 0.75, "RPBE": 1.07}]}]}